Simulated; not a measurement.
{"material": "amorphous Al₅₂Si₃₁B₁₇ oxide", "family": "silicate glasses and oxynitrides", "design": {"base": "Al", "second": "Si", "second_percent": 31, "third": "B", "third_percent": 17, "fourth": null, "fourth_percent": 0, "nitrogen": 0}, "nominal_atomic_percent": {"Al": 19.59, "B": 6.4, "O": 62.34, "Si": 11.68}, "method": "The learned potential PET-MAD-S 1.6 cooled 6 melts of about 100 atoms (starting temperature 3800 to 4400 K) at 100 to 120 K/ps, with its pressure corrected to DFT's, to 45% of their starting temperature, and then to 300 K in a few ps. r²SCAN+rVV10 then relaxed each glass's atoms and volume at 0 K. Springs kept the hot anions from pairing. So fast a quench leaves more disorder than a real glass has, and the composition may really crystallise or unmix. VASP then calculated the cells in r²SCAN+rVV10 at one k-point, without spin. A cell counts as relaxed if no force is over 0.15 eV/Å. A learned potential proposes how the ions follow a strain or a field, and directions in which it slides are pinned. That can leave one cell's modulus a fifth too high. The moduli are Voigt's averages, an upper bound. Neighbours are counted within 1.32 times the cation's usual distance to its three nearest anions, and their means are over the cations. The mean bond length averages each kind of bond's median. The formation energy is from the elements' crystals and molecules, whose runs had their own cutoff and k-meshes, with no correction. The electrons' responses are plain r²SCAN's. The spectrum is of independent electrons on a finer mesh, with the empty bands raised by HSE06's shift. Tauc's line is fitted where α is 30,000 to 200,000 per cm, and no gap is given where it ends well below the cells' lowest transitions. The index is at 633 nm, from ε∞ in a finite field, with that spectrum's dispersion.", "check_against_measurements": {"summary": "Against measurements on dense films and bulk glasses of oxides and oxynitrides, this method's mean error, and its root-mean-square error in a change, were: density 1% low and 5% (45 cases); Young's modulus 18% low and 21% (29 cases); index 1% high and 3% (34 cases); dielectric constant κ 3% low and 37% (76 cases); Tauc gap 13% low and 23% (31 cases, and 1 with no value). Over amorphous materials of all sorts, they were 1% high and 2% for 50 bond lengths, and 1% high and 13% for 53 coordination numbers. No formation energy or thermal conductivity was compared.", "properties": {"density": {"bar": "met", "least_change_taken_as_resolved": "12%"}, "Young's modulus": {"bar": "missed, with an error in a change of 21% (23% among films), against a bar of 11% and 64% for predicting no change", "least_change_taken_as_resolved": "26%"}, "refractive index": {"bar": "missed, with an error in a change of 4.1% among films, against a bar of 3.5% and 19% for predicting no change", "least_change_taken_as_resolved": "7%"}, "dielectric constant κ": {"bar": "missed, with an error in a change of 37% (45% among films), against a bar of 15% and 90% for predicting no change", "least_change_taken_as_resolved": "45%"}, "Tauc gap": {"bar": "missed, with an error in a change of 23%, against a bar of 9% and 39% for predicting no change", "least_change_taken_as_resolved": "26%"}, "mean bond length": {"bar": "missed, with an error in a change of 2.7% among films, against a bar of 2% and 22% for predicting no change", "least_change_taken_as_resolved": "4%"}, "mean coordination number": {"bar": "missed, with an error in a change of 13% (15% among films), against a bar of 10% and 69% for predicting no change", "least_change_taken_as_resolved": "17%"}}}, "density_g_per_cm3": {"mean": 2.629, "standard_error": 0.037, "cells": 6}, "youngs_modulus_gpa": {"mean": 96.066, "standard_error": 5.088, "cells": 6}, "refractive_index": {"mean": 1.58, "standard_error": 0.005, "cells": 4}, "static_dielectric_constant": {"mean": 5.94, "standard_error": 0.209, "cells": 4}, "tauc_gap_ev": {"mean": 6.276, "standard_error": 0.099, "cells": 4}, "mean_coordination": {"mean": 4.079, "standard_error": 0.039, "cells": 6}, "mean_bond_length_angstrom": {"mean": 1.696, "standard_error": 0.003, "cells": 6}, "formation_energy_ev_per_atom": {"mean": -2.987, "standard_error": 0.005, "cells": 6}, "reuss_lower_bound_on_youngs_modulus_gpa": 89.985, "neighbours": {"Al": {"O": {"number": 4.441, "median_distance_angstrom": 1.806}}, "B": {"O": {"number": 3.053, "median_distance_angstrom": 1.377}}, "O": {"Al": {"number": 1.394, "median_distance_angstrom": 1.806}, "B": {"number": 0.309, "median_distance_angstrom": 1.377}, "Si": {"number": 0.761, "median_distance_angstrom": 1.622}}, "Si": {"O": {"number": 4.028, "median_distance_angstrom": 1.622}}}, "spectrum": {"note": "Near and below the gap it includes the defect states that so fast a quench leaves.", "photon_energy_ev": [5.3, 5.8, 6.3, 6.8, 7.3, 7.8, 8.3, 8.8, 9.3], "epsilon_2": [0.0, 0.005, 0.02, 0.074, 0.159, 0.287, 0.436, 0.688, 0.946]}, "notes_on_the_results": {"remarks": ["HSE06's highest filled and lowest empty levels at Γ, which may be a defect's, lie 5.53, 5.82, 5.74, 6.03 eV apart in the cells. It puts the six levels on each side of the gap 1.16 eV further apart, on average, than r²SCAN does.", "Tauc's line is fitted to the cells' mean r²SCAN spectrum of independent electrons, raised by that much, where α is 30,000 to 200,000 cm⁻¹. α first reaches 10,000 cm⁻¹ at 6.65 eV and 100,000 cm⁻¹ at 8.35 eV.", "The cells' own indices are 1.588, 1.576, 1.568, 1.589, and those cells' mean density is 2.667 g/cm³."]}, "run_times": ["melt and quench on the learned potential PET-MAD-S 1.6 (with VASP's single points, to correct its pressure), 6 runs (98 to 101 atoms): 6,701 to 7,264 s each on 4 vCPUs (AMD EPYC).", "r²SCAN+rVV10 relaxation in VASP, 6 runs (98 to 101 atoms): 234 to 454 s each on 16 vCPUs (AMD EPYC, Intel Xeon).", "r²SCAN response to a field in VASP, 4 runs (98 to 101 atoms): 705 to 1,541 s each on 16 vCPUs (AMD EPYC).", "r²SCAN+rVV10 force constants in VASP, 4 runs (98 to 101 atoms): 393 to 1,102 s each on 16 vCPUs (AMD EPYC).", "r²SCAN+rVV10 elastic constants in VASP, 6 runs (98 to 101 atoms): 515 to 1,179 s each on 16 vCPUs (AMD EPYC, Intel Xeon).", "HSE06 levels in VASP, 4 runs (98 to 101 atoms): 88 to 120 s each on 16 vCPUs (AMD EPYC, Intel Xeon).", "r²SCAN optical spectrum in VASP, 4 runs (98 to 101 atoms): 367 to 495 s each on 16 vCPUs (AMD EPYC, Intel Xeon)."]}